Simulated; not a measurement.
{"formula": "Fe3NiPt12", "space_group": "P4/mmm", "property": "Bader charges", "method": {"name": "r²SCAN, with Bader's analysis of the density", "program": "our DFT code", "known_error": "In our tests on over 100 crystals, our DFT code's and VASP's mean charges of an element differed by 0.01 e in the median, and by about 0.3 e at most, in perchlorates, where our DFT code's match a calculation with all the electrons."}, "notes": ["Sites are numbered by element in the order of the structure's list, and are given only where an element's atoms differ by 0.05 e or more.", "A Bader charge is not an oxidation state: in a salt it's usually smaller, and in an alloy it also counts how the atoms share the space.", "Our own script averages the atoms' charges, and gives any maximum of the density on a bond between two like atoms of a non-metal or metalloid to those atoms.", "Electrons between the atoms, as in an electride, count as an atom's unless the density has a maximum there.", "The values leave out spin–orbit coupling.", "The remaining notes are on the crystal's structure and ground state.", "r²SCAN puts the magnetic metals Cr, Fe and Co too low in energy beside many of their compounds, so one that has been made can seem unstable, most of all where that element is among its competing phases.", "r²SCAN can give a metal moments that are too large, or that the real one lacks, and can choose the wrong order."], "values": {"mean_charges_e": {"Fe": 1.05, "Ni": 0.52, "Pt": -0.31}, "charges_of_unlike_sites_e": {"Pt1": -0.35, "Pt2": -0.23, "Pt3": -0.33, "Pt4": -0.34, "Pt5": -0.27}, "mean_basin_volumes_Å3": {"Fe": 9.5, "Ni": 10.1, "Pt": 16.2}}, "structure": {"cell": {"a": 3.885, "c": 15.47}, "sites": [["Fe", "1a", 0, 0, 0], ["Fe", "2g", 0, 0, 0.2545], ["Ni", "1b", 0, 0, 0.5], ["Pt", "1c", 0.5, 0.5, 0], ["Pt", "1d", 0.5, 0.5, 0.5], ["Pt", "2h", 0.5, 0.5, 0.2504], ["Pt", "4i", 0, 0.5, 0.1255], ["Pt", "4i", 0, 0.5, 0.375]], "relaxed_in": "r²SCAN", "starting_structure": "a calculated one from the Alexandria database"}, "ground_state": {"method": "r²SCAN", "program": "our DFT code", "energy_above_hull_meV_per_atom": 11, "magnetic_order": "ferromagnetic"}, "run_times": {"this_property": ["Our DFT code, r²SCAN single point with Bader charges (16 atoms, 864 k-points, spin-polarised): 2.3 min on 16 vCPUs (Intel Xeon)."]}}